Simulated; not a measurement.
{"kind": "a ferroelectric domain wall's energy and its barrier to moving", "material": "AlN", "phase": "wurtzite (P6₃mc), whose non-polar parent has flat hexagonal layers. That phase is assumed, and needn't be the stable one, nor switch in practice", "condition": "a bulk crystal strained across its polar axis, by +5% in both directions, with c relaxed, as in a film", "wall": "180° wall on (31-40), an IDB* with a kink every 3½ cells, whose step moves those kinks", "method": "Plane-wave PAW DFT at 0 K, with no applied field and no zero-point energy, in our DFT code, whose builds are named with the runs below. The main method is r²SCAN+rVV10, on whose forces the structures were relaxed. The periodic cell has 140 sites and two walls, and is 27 Å long. Its first two vectors are the single domain's, and its third was free, under that domain's own stress, so that the energies are enthalpies. The two domains were joined at a plane and relaxed, from 3 starts. The learned potential PET-MAD then relaxed 15 shaken or shifted copies of one wall, and DFT tried 1 of the other forms that it found. The step is a climbing elastic band of 7 images, on which one wall moves by 0.78 Å to its next like place, everywhere at once. PET-MAD relaxed 4 starting paths, and DFT 1 of them, with steps that the potential proposed. All that was done again in r²SCAN and PBEsol, each from its own relaxed crystal. The values in LDA and HSE06 are single points on the main method's structures, stretched to each one's own lattice, which tend to agree better than separate relaxations would. Our DFT code's energies are on a 4×2×1 k-mesh through Γ, where the relaxations had it shifted, at a cutoff of 540 eV (510 in HSE06). Its search for lower electronic states was on for each of those points, which were closed shells, without spin. A real wall moves far more easily, by small nuclei and with the help of heat.", "numerical_checks": "In a few early wurtzites and PbTiO₃, VASP's wall energies and barriers on the same structures lay within 3% of these. In 19 walls a search three times as wide changed no energy by over 0.1%, and lowered no barrier by over 3.4 mJ/m² (7%). In short cells of 17 wurtzites and PbTiO₃ the RPA's wall energies lay 3 to 14% over r²SCAN's, and its barriers within 9%. In AgI, CuI and CuBr its energies were 25 to 290% higher, and its barriers up to 41%. In nine fluorites its energies lay within 3%, but for the Pbca wall's, which were about 10 mJ/m² (35 to 71%) lower, and its barriers were up to 54% higher. In longer cells GaN's values moved by under 1%, and the energy and barrier of PbTiO₃'s 90° wall by 1.5 and 11%.", "series": ["The 180° wall on (31-40), an IDB* with a kink every 3½ cells, whose step moves those kinks, in bulk AlN that is strained across its polar axis, changing the biaxial strain"], "lab_check": "No measured barrier or binding energy was found, nor any directly measured wall energy, so those are unchecked. The main method met five of six marks on walls' structure and gap, which were set beforehand. At GaN's (10-10) wall one domain's Ga layers lie 7.5 pm along c from the other's N layers, against a measured 8 ± 1 (7% less), and the wall expands by 4.7 pm, against 0 ± 4, which is the miss (1.7% of the planes' spacing; Labat et al., doi:10.1021/acsnano.5b03857). That plane is lower than (11-20), as is seen. The gap there is unchanged within 0.4%, where luminescence suggests a fall of 0.55% (arXiv:1607.04036). That met its mark only barely, so small changes of a gap shouldn't be trusted. In GaN with 31% Sc, the steps between facing columns are 2% larger for the metals, and 15% smaller for N, than those imaged in a film that its authors modelled at that share (arXiv:2312.08645).", "wall_energy_mJ_per_m2": {"r²SCAN+rVV10": 217.1, "r²SCAN": 209.4, "PBEsol": 208.1, "LDA": 218.9, "HSE06": 211.4}, "barrier_to_one_step_mJ_per_m2": {"r²SCAN+rVV10": 82.2, "r²SCAN": 84.2, "PBEsol": 70.1, "LDA": 72.9, "HSE06": 80.9}, "agreement": "The methods agree on the sign of the wall's energy, and span 5% of the largest value. The methods agree on the sign of the barrier, and span 17% of the largest value.", "frame": "The wall lies in the xy plane, with the domain A above it and B below, and a step moves it upwards, so that B grows. From the non-polar parent, A's cations are shifted against its anions towards +x, and B's towards −x, and at a 90° wall both towards +z as well. A row is a line of atoms along x.", "in_r²SCAN+rVV10": {"single_domain": {"lattice_Å": {"a": 3.259, "c": 4.805}, "tensile_stress_GPa": {"a": 19.6, "c": 0.0}, "change_of_polarisation_as_the_wall_passes_by_Berry_phases_µC_per_cm2": 222.1}, "expansion_across_the_wall_pm": 4, "offset_of_A's_cation_lattice_from_B's_along_x_and_y_pm": [60, 0], "rows_across_the_wall": {"columns": "element, height above the wall (Å), shift along x (Å) from the middle of its three anions in the basal plane and the two along c", "rows": ["Al -6.4 -0.495", "Al -6.1 -0.495", "Al -5.6 -0.495", "Al -5.3 -0.495", "Al -4.8 -0.496", "Al -4.6 -0.495", "Al -4.0 -0.498", "Al -3.8 -0.496", "Al -3.3 -0.497", "Al -3.0 -0.494", "Al -2.5 -0.495", "Al -2.2 -0.492", "Al -1.7 -0.397", "Al -1.4 -0.493", "Al -0.9 -0.397", "Al -0.7 -0.395", "Al -0.1 -0.395", "Al 0.1 0.395", "Al 0.7 0.395", "Al 0.9 0.397", "Al 1.4 0.494", "Al 1.7 0.397", "Al 2.2 0.492", "Al 2.5 0.495", "Al 3.0 0.494", "Al 3.3 0.497", "Al 3.8 0.496", "Al 4.0 0.498", "Al 4.6 0.495", "Al 4.8 0.496", "Al 5.3 0.495", "Al 5.6 0.495", "Al 6.1 0.495", "Al 6.4 0.495", "Al 6.9 0.495"]}, "bonds_and_charges": {"about": "An ion's neighbours are the counter-ions within 1.27 times the mean of its three shortest bonds.", "in_a_domain": {"Al": {"ions_by_number_of_neighbours": {"4": 2}, "shortest_mean_longest_bond_Å": [1.907, 1.936, 1.946], "least_and_most_Bader_charge": [2.49, 2.49]}, "N": {"least_and_most_Bader_charge": [-2.49, -2.49]}}, "within_2.9_Å_of_the_wall": {"Al": {"ions_by_number_of_neighbours": {"4": 14}, "shortest_mean_longest_bond_Å": [1.903, 1.935, 1.953], "least_and_most_Bader_charge": [2.49, 2.5]}, "N": {"least_and_most_Bader_charge": [-2.5, -2.49]}}, "the_same_at_the_top_of_the_step": {"Al": {"ions_by_number_of_neighbours": {"4": 15}, "shortest_mean_longest_bond_Å": [1.903, 1.94, 2.296], "least_and_most_Bader_charge": [2.49, 2.5]}, "N": {"least_and_most_Bader_charge": [-2.5, -2.48]}}}, "step": {"wall's_area_in_the_cell_Å2": 56.5, "images'_energies_meV": [0, 86, 247, 290, 238, 290, 247, 85, 0], "share_of_the_step's_dipole_by_formal_charges": [0.0, 0.1, 0.23, 0.33, 0.5, 0.67, 0.77, 0.9, 1.0], "furthest_move": "Al, by 0.56 Å", "order": "The cell's 2 moving rows go one after another.", "field_that_would_tilt_every_image_below_the_start_to_first_order_MV_per_cm": 17.0}}, "in_r²SCAN": {"lattice_Å": {"a": 3.262, "c": 4.816}, "tensile_stress_GPa": {"a": 19.5, "c": 0.0}, "change_of_polarisation_as_the_wall_passes_by_Berry_phases_µC_per_cm2": 223.0}, "in_PBEsol": {"lattice_Å": {"a": 3.269, "c": 4.796}, "tensile_stress_GPa": {"a": 17.9, "c": 0.0}, "change_of_polarisation_as_the_wall_passes_by_Berry_phases_µC_per_cm2": 216.4}, "band_edges": {"about": "On the k-mesh, with the potentials lined up in the middles of the domains.", "r²SCAN+rVV10": {"gap_of_a_single_domain_eV": 3.863, "gap_of_the_cell_with_walls_eV": 3.776, "shifts_of_its_valence_and_conduction_edges_eV": [0.06, -0.03]}, "HSE06": {"gap_of_a_single_domain_eV": 4.597, "gap_of_the_cell_with_walls_eV": 4.508, "shifts_of_its_valence_and_conduction_edges_eV": [0.06, -0.03]}}, "structure_in_r²SCAN+rVV10": {"about": "The atoms within 5.5 Å of the plane where the domains were joined, in Å.", "cell": [[4.805, 0.0, 0.0], [0.0, 11.75, 0.0], [0.0, 6.782, 27.472]], "atoms": ["Al -0.225 0.354 -5.365", "N 2.673 0.354 -5.367", "Al 2.177 2.163 -4.848", "N 0.270 2.163 -4.845", "Al -0.225 8.941 -4.583", "N 2.673 8.940 -4.585", "Al 2.176 -1.004 -4.067", "N 0.270 -1.002 -4.063", "Al -0.225 5.778 -3.803", "N 2.673 5.776 -3.802", "Al 2.176 7.583 -3.283", "N 0.270 7.584 -3.279", "Al -0.225 2.611 -3.015", "N 2.675 2.616 -3.020", "Al 2.176 4.420 -2.494", "N 0.272 4.420 -2.498", "Al -0.226 -0.549 -2.230", "N 2.676 -0.552 -2.240", "Al 2.196 1.251 -1.737", "N 0.258 1.253 -1.728", "Al -0.227 8.042 -1.447", "N 2.676 8.037 -1.456", "Al 2.197 9.839 -0.951", "N 0.259 9.842 -0.943", "Al -0.207 4.899 -0.683", "N 2.662 4.886 -0.682", "Al 2.196 6.675 -0.166", "N 0.260 6.686 -0.158", "Al 0.357 1.717 0.166", "N 2.293 1.707 0.159", "Al 2.760 3.494 0.683", "N -0.109 3.507 0.682", "Al 0.356 10.304 0.951", "N 2.294 10.300 0.943", "Al 2.780 0.350 1.447", "N -0.123 0.356 1.456", "Al 0.357 7.141 1.737", "N 2.295 7.140 1.728", "Al 2.779 8.942 2.230", "N -0.123 8.945 2.240", "Al 0.377 3.972 2.494", "N 2.281 3.973 2.498", "Al 2.778 5.781 3.015", "N -0.122 5.777 3.020", "Al 0.377 0.810 3.284", "N 2.283 0.809 3.279", "Al 2.778 2.615 3.803", "N -0.120 2.617 3.802", "Al 0.377 9.396 4.068", "N 2.283 9.395 4.063", "Al 2.777 11.202 4.584", "N -0.120 11.203 4.585", "Al 0.376 6.230 4.848", "N 2.283 6.230 4.845", "Al 2.777 8.039 5.366", "N -0.120 8.038 5.367"]}, "run_times": ["r²SCAN+rVV10 relaxation of the unit cell in our DFT code, with starts or steps proposed by the learned potential PET-MAD, and its Berry phases, 2 runs (4 atoms): 26 to 27 s each on 8 vCPUs (AMD EPYC).", "r²SCAN+rVV10 relaxations and elastic bands of a clean wall in our DFT code, with starts or steps proposed by the learned potential PET-MAD (140 atoms): 1,003 s on 8 vCPUs (AMD EPYC).", "r²SCAN+rVV10 single points in our DFT code, with a search for lower electronic states (140 atoms): 120 s on 8 vCPUs (AMD EPYC).", "LDA relaxation of the unit cell in our DFT code, with starts or steps proposed by the learned potential PET-MAD, and its Berry phases, 2 runs (4 atoms): 17 to 28 s each on 8 vCPUs (AMD EPYC).", "LDA single points in our DFT code, with a search for lower electronic states (140 atoms): 69 s on 8 vCPUs (AMD EPYC).", "HSE06 relaxation of the unit cell in our DFT code, with starts or steps proposed by the learned potential PET-MAD, 2 runs (4 atoms): 19 to 25 s each on 8 vCPUs (AMD EPYC).", "HSE06 single points in our DFT code, with a search for lower electronic states (140 atoms): 38 s on one H200.", "r²SCAN relaxation of the unit cell in our DFT code, with starts or steps proposed by the learned potential PET-MAD, and its Berry phases, 2 runs (4 atoms): 22 to 27 s each on 8 vCPUs (AMD EPYC).", "r²SCAN relaxations and elastic bands of a clean wall in our DFT code, with starts or steps proposed by the learned potential PET-MAD (140 atoms): 1,050 s on 8 vCPUs (AMD EPYC).", "r²SCAN single points in our DFT code, with a search for lower electronic states (140 atoms): 94 s on 8 vCPUs (AMD EPYC).", "PBEsol relaxation of the unit cell in our DFT code, with starts or steps proposed by the learned potential PET-MAD, and its Berry phases, 2 runs (4 atoms): 20 to 27 s each on 8 vCPUs (AMD EPYC).", "PBEsol relaxations and elastic bands of a clean wall in our DFT code, with starts or steps proposed by the learned potential PET-MAD (140 atoms): 686 s on 8 vCPUs (AMD EPYC).", "PBEsol single points in our DFT code, with a search for lower electronic states (140 atoms): 67 s on 8 vCPUs (AMD EPYC)."]}